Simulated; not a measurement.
{"formula": "Fe5Si", "space_group": "Cmmm", "property": "electric field gradients and quadrupole couplings", "method": {"name": "r²SCAN", "program": "dft", "known_error": "In our tests on 74 crystals, none a known magnet or with a U, 83 quadrupole couplings lay typically 10% from the measured ones, but small ones can be far off, and in four salts with nearly degenerate d orbitals Fe's Mössbauer splittings were mostly 1.6 to 3 times too large."}, "notes": ["The gradients are for atoms at rest. Vzz is the tensor's principal value of largest size. A site's number counts its element's sites in the structure's order.", "The gradients are those of the magnetic state, whose order, uneven filling of the orbitals or slight distortion can give a site a gradient or an asymmetry that the structure's symmetry forbids. Where it makes a site's atoms differ, the largest is given.", "The remaining notes are on the crystal's structure and ground state.", "r²SCAN puts the magnetic metals Cr, Fe and Co too low in energy beside many of their compounds, so one that has been made can seem unstable, most of all where that element is among its competing phases.", "r²SCAN can give a metal moments that are too large, or that the real one lacks, and can choose the wrong order."], "caution": "Some of these results are doubtful; see the notes after them.", "values": {"sites": {"Fe1": {"Vzz_1e21_V_per_m2": -6.66, "asymmetry": 0.12, "Vzz_axis": "along b"}, "Fe2": {"Vzz_1e21_V_per_m2": -2.06, "asymmetry": 0.1, "Vzz_axis": "along a"}, "Fe3": {"Vzz_1e21_V_per_m2": -3.1, "asymmetry": 0.23, "Vzz_axis": "along c"}, "Si": {"Vzz_1e21_V_per_m2": 1.37, "asymmetry": 0.11}}}, "structure": {"cell": {"a": 3.024, "b": 11.696, "c": 3.921}, "sites": [["Fe", "2a", 0, 0, 0], ["Fe", "4i", 0, 0.3359, 0], ["Fe", "4j", 0, 0.1657, 0.5], ["Si", "2c", 0.5, 0, 0.5]], "relaxed_in": "r²SCAN", "starting_structure": "a calculated one from the Alexandria database"}, "ground_state": {"method": "r²SCAN", "program": "dft", "energy_above_hull_meV_per_atom": 35, "magnetic_order": "ferromagnetic"}, "notes_on_the_results": {"notes": ["By Löwdin's projections, Fe1's d orbitals hold 6.89 electrons, and dxy + dx²−y² − (dxz + dyz)/2 − dz² is −0.15, with z along the axis of Vzz; Fe2's d orbitals hold 6.77 electrons, and dxy + dx²−y² − (dxz + dyz)/2 − dz² is −0.05, with z along the axis of Vzz; Fe3's d orbitals hold 6.79 electrons, and dxy + dx²−y² − (dxz + dyz)/2 − dz² is −0.06, with z along the axis of Vzz. These counts move charge from anions to cations, so they compare only between sites with like neighbours, and to about 0.03 electron. A positive imbalance makes Vzz more positive, but uneven p orbitals, which aren't counted, often outweigh it.", "At Si, a coarser mesh of k-points may change the gradient by up to a quarter, or by 0.04 × 10²¹ V/m² where it is small.", "The remaining notes are on the crystal's structure and ground state.", "Another structure of this formula, one from Alexandria in space group P-3m1, lies 34 meV per atom below the crystal."]}, "run_times": {"this_property": ["r²SCAN single point with electric field gradients, 2 runs (6 atoms, spin-polarised): 51 s (2,646 k-points) and 97 s (5,832 k-points) on 16 vCPUs (AMD EPYC).", "r²SCAN single point (6 atoms, 1,536 k-points, spin-polarised): 28 s on 16 vCPUs (AMD EPYC).", "Together these used 47 vCPU-minutes."]}}